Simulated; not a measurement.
{"formula": "NbVMn", "space_group": "Amm2", "property": "relaxed structure and formation energy", "method": {"name": "r²SCAN", "program": "dft", "known_error": "On magnetic metals in our tests, it missed measured formation enthalpies by 0.08 eV per atom and volumes by 2% on average. Its competing phases and elements may have used any of our builds. Put on one zero, their energies agreed within 0.13 meV per atom in nine of ten, but about one magnetic run in fifty ended in another state."}, "notes": ["A learned potential took the relaxation's first steps, and DFT finished it. No distortion of lower symmetry was looked for, except any that an order of spins or orbitals brings, so the crystal may be unstable against one.", "The hull is built from a list of measured and predicted phases of these elements, in the same method. Most of those were relaxed by a learned potential and then loosely by DFT, which in a few left the potential's cell as it was.", "In our tests the cohesive energies of 22 transition metals missed by 0.4 eV per atom on average, and a compound carries its elements' errors in proportion.", "The states at the Fermi level are averaged over about 0.1 eV.", "A label such as Nb1 counts that element's sites, in the structure's order.", "The formation energy is relative to bcc Nb, bcc V and antiferromagnetic δ-Mn (lower in r²SCAN than its usual form).", "r²SCAN can give a metal moments that are too large, or that the real one lacks, and can choose the wrong order."], "caution": "Some of these results are doubtful; see the notes after them.", "structure": {"cell": {"a": 8.132, "b": 5.025, "c": 8.574}, "sites": [["Nb", "4c", 0.1888, 0, 0], ["Nb", "4c", 0.3105, 0, 0.3296], ["V", "2a", 0, 0, 0.4989], ["V", "2b", 0.5, 0, 0.8421], ["V", "4d", 0, 0.2475, 0.2516], ["Mn", "4c", 0.2565, 0, 0.6648], ["Mn", "4e", 0.5, 0.2458, 0.0818]], "relaxed_in": "r²SCAN", "before_relaxation": {"source": "a guess, made by putting other elements into another crystal's structure, and relaxing or resizing it with learned potentials", "space_group": "Amm2", "cell": {"a": 8.068, "b": 5.05, "c": 8.662}, "sites": [["Nb", "4c", 0.1912, 0, 0], ["Nb", "4c", 0.3115, 0, 0.3322], ["V", "2a", 0, 0, 0.4966], ["V", "2b", 0.5, 0, 0.8353], ["V", "4d", 0, 0.2478, 0.2499], ["Mn", "4c", 0.2503, 0, 0.6664], ["Mn", "4e", 0.5, 0.2498, 0.0787]]}}, "values": {"formation_energy_eV_per_atom": -0.067, "energy_above_hull_meV_per_atom": 82, "cohesive_energy_eV_per_atom": 4.84, "band_gap_eV": 0.0, "states_at_fermi_level_per_eV_per_atom": 0.79, "unenhanced_sommerfeld_coefficient_mJ_per_K2_per_mol_of_atoms": 1.87, "density_g_per_cm3": 7.54, "volume_Å3_per_atom": 14.6, "magnetic_order": "antiferromagnetic", "kind_of_order_is_decided_in_this_method": false, "net_moment_μB_per_formula_unit": 0.0, "dimensions_of_bonding": 3, "is_polar": true, "nearest_neighbours_Å": {"V–Mn": 2.4, "Mn–Mn": 2.46, "V–V": 2.46, "Nb–V": 2.87}, "neighbours": {"Nb1": "7 V at 2.87 to 2.94 Å, 5 Mn (2 at 2.90 and 3 at 2.93 Å) and 4 Nb (1 at 2.99 and 3 at 3.07 Å)", "Nb2": "5 V (2 at 2.89, 1 at 2.91 and 2 at 2.95 Å), 7 Mn at 2.90 to 2.95 Å and 4 Nb (1 at 2.99, 2 at 3.07 and 1 at 3.08 Å)", "V1 and V3": "4 V at 2.46 to 2.54 Å, 2 Mn at 2.52 to 2.55 Å and 6 Nb at 2.89 to 2.94 Å [icosahedron]", "V2": "6 Mn (2 at 2.40, 2 at 2.50 and 2 at 2.57 Å) and 6 Nb (2 at 2.87 and 4 at 2.95 Å) [icosahedron]", "Mn1": "2 Mn at 2.46 Å, 4 V (1 at 2.50, 1 at 2.52 and 2 at 2.55 Å) and 6 Nb (1 at 2.91, 2 at 2.92 and 3 at 2.93 Å) [icosahedron]", "Mn2": "2 V at 2.40 and 2.57 Å, 4 Mn (2 at 2.46, 1 at 2.47 and 1 at 2.56 Å) and 6 Nb (4 at 2.90 and 2 at 2.95 Å) [icosahedron]"}, "lowest_mixture_of_other_formulas": [{"formula": "VMn", "space_group": "Pm-3m", "share_of_atoms": 0.667, "formation_energy_eV_per_atom": -0.224, "structure_is_from": "the Materials Project"}, {"formula": "Nb", "share_of_atoms": 0.333}], "energy_above_that_mixture_meV_per_atom": 82}, "notes_on_the_results": {"notes": ["Another structure of this formula, one built by analogy with a form of NbVCr, in space group Imma, lies 34 meV per atom below the crystal. That structure has a formation energy of −0.101 eV per atom and 14.5 Å³ per atom, and is listed with 6 atoms in its primitive cell. On its own mesh of k-points, that structure's gap is zero in r²SCAN.", "The relaxed crystal is itself among the listed phases, one built by analogy with a form of NbVNi.", "The magnetic order is undecided, since the lowest states are too close to rank with confidence.", "Against the structure on which the magnetic orders were first compared, the lowest one's relaxation shifts atoms by up to 0.11 Å."]}, "run_times": {"relaxation_and_ground_state": ["The learned potential PET-OMat, first guess at the structure, which DFT may not use (12 atoms): 12 s on 4 vCPUs (AMD EPYC).", "r²SCAN single point (12 atoms, 75 k-points, spin-polarised): 75 s on 4 vCPUs (AMD EPYC).", "r²SCAN single point (12 atoms, 256 k-points, spin-polarised, light settings): 53 s on 16 vCPUs (AMD EPYC).", "r²SCAN relaxation, 4 runs (spin-polarised): from 39 s (12 atoms, 256 k-points, 7 steps) to 1.8 min (24 atoms, 128 k-points, 6 steps) on 16 vCPUs (AMD EPYC), summing to 5.1 min.", "r²SCAN single point (12 atoms, 256 k-points, light settings): 17 s on 4 vCPUs (AMD EPYC).", "r²SCAN single point, 28 runs (spin-polarised): from 12 s (12 atoms, 256 k-points, light settings) to 69 s (24 atoms, 240 k-points) on 16 vCPUs (AMD EPYC), summing to 14 min.", "r²SCAN single point with band energies (24 atoms, 240 k-points, bands at 136 k-points, spin-polarised): 2.2 min on 16 vCPUs (AMD EPYC).", "Together these used 6.0 vCPU-hours."]}}